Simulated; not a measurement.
{"formula": "TlBeCrS3", "space_group": "Cmcm", "property": "band gap", "method": {"name": "HSE06, without phonons or spin–orbit coupling, but for the values that name the coupling", "program": "dft", "known_error": "In our tests on 44 magnetic insulators of 3d metals, HSE06 missed the measured gap, mostly an edge of absorption, by 0.7 eV on average, and was usually too wide."}, "notes": ["Whether the gap is direct is judged in the zone of the magnetic cell, which is twice as large as the crystal's primitive cell and folds its bands.", "HSE06 can open a false gap in a magnetic chalcogenide, pnictide or intermetallic compound of V, Cr, Fe, Co or Ni that is really a metal, or make a real gap far too wide: in one of our tests three times the measured one.", "That is with the moments along c, and is only an estimate, since a magnet's band edges may be other states in the two methods.", "The remaining notes are on the crystal's structure and ground state.", "r²SCAN can choose the wrong magnetic order, or give one to a crystal that really has none."], "values": {"band_gap_eV": 1.72, "gap_type": "indirect", "least_direct_gap_eV": 1.83, "band_gap_with_spin_orbit_eV": 1.68}, "structure": {"cell": {"a": 3.542, "b": 14.252, "c": 9.364}, "sites": [["Tl", "4c", 0, 0.2567, 0.25], ["Be", "4c", 0, 0.536, 0.25], ["Cr", "4a", 0, 0, 0], ["S", "4c", 0, 0.9484, 0.25], ["S", "8f", 0, 0.3903, 0.5589]], "relaxed_in": "r²SCAN", "starting_structure": "a calculated one from the Open Quantum Materials Database"}, "ground_state": {"method": "r²SCAN", "program": "dft", "energy_above_hull_meV_per_atom": 41, "band_gap_eV": 1.13, "band_gap_with_spin_orbit_eV": 1.09, "magnetic_order": "antiferromagnetic"}, "notes_on_the_results": {"notes": ["The gap with spin–orbit coupling is HSE06's, less the 0.04 eV that the coupling takes from the gap in r²SCAN on this structure."]}, "run_times": {"this_property": ["HSE06 single point with band energies (24 atoms, 24 k-points, bands at 4 k-points, spin-polarised): 62 s on 16 vCPUs (Intel Xeon)."]}}